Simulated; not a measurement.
{"subject": "Diffusion of Re along the Σ5 (001) twist boundary of Mo (bcc)", "series": ["Solutes and the host's own atoms diffusing along the Σ5 (001) twist boundary of Mo (bcc), in which the moving element changes", "Diffusion of Re along grain boundaries of Mo (bcc), in which the boundary changes", "Diffusion of Re along the Σ5 (001) twist boundary of metals, in which the host changes"], "method": "Plane-wave PAW r²SCAN, at a cutoff of 450 eV, with no spin–orbit coupling, zero-point energy, tunnelling or entropy. The periodic cell has 164 sites and one defect, 10.0 Å from its images. Its size is fixed, as are the atoms at its second boundary, 13.1 Å away. The perfect crystal's cell has 128 sites, and meshes that are about as dense. A learned potential proposed the defect's forms and the hops between them, some of several atoms at once, within about 4.5 Å of the boundary. An optimiser of ours then relaxed on r²SCAN's forces the forms that might be lowest, and the forms and saddles of the lowest routes, aiming at 0.03 eV/Å, on 4 k-points and with a Gaussian smearing of 0.25 eV. Those runs had no spin. It passed by those of the host's hops that the potential, corrected by the case's DFT results, put about 0.3 eV or more under their route's top. For some lesser hop it found only a path that stays under the route's top, and no saddle. Hops in which atoms pass from site to site in a ring round the cell were left out. Each relaxed hop was traced from end to end, in steps that move no atom by more than about 1 Å, so a short one may have no points but its ends and its top. No frequencies were calculated. Each energy is a single point on 22 k-points, with a search for lower electronic states, extrapolated from a smearing of 0.15 eV. There the program solves a few k-points and interpolates to the rest, and the search's trials take a coarser mesh. The other methods are such single points on r²SCAN's deciding structures, on 22 k-points, scaled to their own volume of Mo: PBEsol (330 eV, lengths × 0.9932) and RPBE (330 eV, lengths × 1.008). Lengths, charges and moments are r²SCAN's. A route is a chain of hops that carries Re on without end, at least partly along the named direction, and its migration barrier is its highest point over that defect's lowest form. A guest and its vacancy or extra atom travel together, within about half the cell's width, so routes on which they part are left out. Each activation energy counts from the lowest state in its own cell, so where the boundary binds the mover it can have a higher one than the crystal and still carry more. An activation energy adds the cost of forming that defect from the lowest state of Re in the same cell, with the host's atoms taken from or given to the perfect crystal.", "known_errors": "In random cases without a gap, a second search, twice as hard and on another potential, changed the easiest direction's value by 0.03 eV on average (2% of the mean value), and by over 0.1 eV in 4 of 32, and the other direction's by 0.02 eV on average (1% of the mean value), and by over 0.1 eV in 3 of 32. In tests, mostly of metals' grain boundaries, a new search in a cell of about twice the area changed the easiest direction's value by 0.15 eV on average (8% of the mean value), and by over 0.1 eV in 7 of 12, and the other direction's by 0.13 eV on average (6% of the mean value), and by over 0.1 eV in 3 of 11. One ordered boundary or interface at 0 K isn't a real one, which is more disordered and has many routes.", "lab_check": "This sort missed its lab check, of activation energies in metals. Differences between guests in one metal were off by 0.41 eV, or 148% of their measured size. Differences between metals' self-diffusion were off by 0.50 eV, or 54% of their measured size. Most guests' measurements are of the triple product, which includes segregation, and were compared with the route's top over the guest in the perfect crystal. The median of three of our higher-energy boundaries stood for a polycrystal. Each was taken in its easiest direction, though a real polycrystal needs the harder ones too.", "clean_boundary": {"method": "r²SCAN", "crystal": "bcc", "sigma": 5, "disorientation_deg": 36.87, "energy_J_m2": 2.285, "excess_volume_A": 0.18, "work_of_separation_J_m2": 4.71, "roomiest_hole_radius_A": 2.09, "roomiest_hole_radius_in_the_bulk_A": 1.76, "repeat_in_coincidence_cells": 1, "found_by": "A search of 1,030 trials on interatomic potentials, ranked by the learned PET-MAD, varied the grains' slide, the boundary's number of atoms and its repeat, at the crystal's composition. r²SCAN relaxed the lowest candidates, and this is the lowest of those that ended soundly, or the simplest that ties with it. Another form lies within 3% of its energy."}, "in_the_perfect_crystal": [{"defect": "Re on a site", "searched": {"PET-MAD": {"starts": 5, "forms": 1}, "r²SCAN": {"forms": 1}}, "forms": [{"form": "A", "Re": {"neighbours_A": {"Mo": [2.72, 2.72, 2.72, 2.72, 2.72, 2.73, 2.73, 2.73, 3.14, 3.14, 3.14, 3.14, 3.14, 3.14]}, "next_atom_beyond_those_A": 4.45, "Voronoi_volume_A3": 15.6, "from_the_nearest_Mo_site_A": 0.0, "Bader_charge_e": -0.83}, "over_the_lowest_form_eV": {"r²SCAN": 0.0}}], "lowest_form_over_the_lowest_state_of_Re_here_eV": {"r²SCAN": 0.0, "PBEsol": 0.0, "RPBE": 0.0}}, {"defect": "Re in place of Mo, with one Mo vacancy", "searched": {"PET-MAD": {"starts": 25, "forms": 7, "paths": 17}, "r²SCAN": {"forms": 2, "paths": 1}}, "forms": [{"form": "A", "Re": {"neighbours_A": {"Mo": [2.69, 2.69, 2.69, 2.69, 2.75, 2.75, 2.75, 2.75, 3.14, 3.14, 3.14, 3.14, 3.18]}, "next_atom_beyond_those_A": 4.4, "Voronoi_volume_A3": 15.8, "from_the_nearest_Mo_site_A": 0.04, "Bader_charge_e": -0.88}, "emptiest_Mo_site_before_it_was_emptied": {"neighbours_A": {"Mo": [2.73, 2.73, 2.73, 2.73, 2.73, 2.73, 2.73, 2.73, 3.15, 3.15, 3.15, 3.15, 3.15, 3.15]}, "next_atom_beyond_those_A": 4.46, "Voronoi_volume_A3": 15.6}, "nearest_atom_to_that_site_now_A": 2.7, "Re_to_that_A": 3.11, "over_the_lowest_form_eV": {"r²SCAN": 0.0}}, {"form": "B", "Re": {"neighbours_A": {"Mo": [2.69, 2.7, 2.7, 2.7, 2.72, 2.72, 2.72, 3.13, 3.13, 3.13, 3.14, 3.14, 3.14]}, "next_atom_beyond_those_A": 4.44, "Voronoi_volume_A3": 16.9, "from_the_nearest_Mo_site_A": 0.01, "Bader_charge_e": -0.75}, "emptiest_Mo_site_before_it_was_emptied": {"neighbours_A": {"Mo": [2.73, 2.73, 2.73, 2.73, 2.73, 2.73, 2.73, 2.73, 3.15, 3.15, 3.15, 3.15, 3.15, 3.15]}, "next_atom_beyond_those_A": 4.46, "Voronoi_volume_A3": 15.6}, "nearest_atom_to_that_site_now_A": 2.7, "Re_to_that_A": 2.74, "over_the_lowest_form_eV": {"r²SCAN": 0.05}}], "lowest_form_over_the_lowest_state_of_Re_here_eV": {"r²SCAN": 2.89, "PBEsol": 2.83, "RPBE": 2.6}, "main_hops": [{"hop": 1, "between_forms": ["B", "B"], "atoms_that_move_A": [["Re", 2.75]], "Re_at_the_top": {"neighbours_A": {"Mo": [2.65, 2.65, 2.65, 2.65, 2.65, 2.65]}, "next_atom_beyond_those_A": 3.36, "Voronoi_volume_A3": 19.1, "Bader_charge_e": -0.56}, "top_over_its_two_ends_eV": {"r²SCAN": [1.63, 1.63]}, "top_over_the_lowest_form_eV": {"r²SCAN": 1.68}}], "lowest_route_in_any_direction": {"hops_in_a_repeat": 5, "repeat_A": 2.74, "highest_hop": 1, "migration_barrier_eV": {"r²SCAN": 1.68, "PBEsol": 1.49, "RPBE": 1.44}}}, {"defect": "Re as an interstitial, or on a site beside an interstitial Mo atom", "not_calculated": "The learned potential put this defect's forms, and any routes that it found, over 1 eV above another's."}], "at_the_boundary": [{"defect": "Re on a site", "searched": {"PET-OMAD": {"starts": 30, "forms": 14}, "r²SCAN": {"forms": 6}}, "forms": [{"form": "A", "Re": {"height_A": 0.45, "neighbours_A": {"Mo": [2.54, 2.57, 2.64, 2.67, 2.67, 2.75, 2.8, 2.9, 2.94, 3.0, 3.27, 3.27]}, "next_atom_beyond_those_A": 4.09, "Voronoi_volume_A3": 15.5, "from_the_nearest_Mo_site_A": 0.06, "Bader_charge_e": -0.77}, "over_the_lowest_form_eV": {"r²SCAN": 0.0}}, {"form": "B", "Re": {"height_A": 1.94, "neighbours_A": {"Mo": [2.52, 2.59, 2.67, 2.68, 2.77, 2.77, 2.92, 2.95, 3.03, 3.04, 3.06, 3.15, 3.28]}, "next_atom_beyond_those_A": 4.16, "Voronoi_volume_A3": 15.7, "from_the_nearest_Mo_site_A": 0.02, "Bader_charge_e": -0.8}, "over_the_lowest_form_eV": {"r²SCAN": 0.07}}], "lowest_form_over_the_lowest_state_of_Re_here_eV": {"r²SCAN": 0.0, "PBEsol": 0.0, "RPBE": 0.0}}, {"defect": "Re in place of Mo, with one Mo vacancy", "searched": {"PET-OMAD": {"starts": 292, "forms": 320, "paths": 439}, "r²SCAN": {"forms": 27, "paths": 14, "further_tops_looked_at": 3}}, "forms": [{"form": "A", "Re": {"height_A": 1.08, "neighbours_A": {"Mo": [2.57, 2.59, 2.64, 2.66, 2.69, 2.73, 2.8, 2.8, 2.92, 3.06]}, "next_atom_beyond_those_A": 3.31, "Voronoi_volume_A3": 15.6, "from_the_nearest_Mo_site_A": 1.17, "Bader_charge_e": -0.74}, "emptiest_Mo_site_before_it_was_emptied": {"height_A": 1.95, "neighbours_A": {"Mo": [2.66, 2.66, 2.67, 2.67, 2.68, 2.68, 2.78, 2.78, 3.05, 3.07, 3.08, 3.26, 3.26]}, "next_atom_beyond_those_A": 4.14, "Voronoi_volume_A3": 15.3}, "nearest_atom_to_that_site_now_A": 1.55, "Re_to_that_A": 1.62, "host_atoms_well_off_their_sites": 3, "over_the_lowest_form_eV": {"r²SCAN": 0.0}}, {"form": "B", "Re": {"height_A": 0.48, "neighbours_A": {"Mo": [2.55, 2.55, 2.63, 2.66, 2.67, 2.77, 2.8, 2.86, 2.91, 3.05]}, "next_atom_beyond_those_A": 3.3, "Voronoi_volume_A3": 15.5, "from_the_nearest_Mo_site_A": 0.1, "Bader_charge_e": -0.73}, "emptiest_Mo_site_before_it_was_emptied": {"height_A": 0.39, "neighbours_A": {"Mo": [2.51, 2.57, 2.65, 2.66, 2.74, 2.78, 2.9, 2.93, 3.02, 3.02, 3.22, 3.24]}, "next_atom_beyond_those_A": 4.04, "Voronoi_volume_A3": 15.8}, "nearest_atom_to_that_site_now_A": 1.53, "Re_to_that_A": 4.57, "host_atoms_well_off_their_sites": 1, "over_the_lowest_form_eV": {"r²SCAN": 0.02}}, {"form": "C", "Re": {"height_A": 0.4, "neighbours_A": {"Mo": [2.47, 2.56, 2.59, 2.63, 2.67, 2.82, 2.83, 2.99, 3.06, 3.12, 3.15]}, "next_atom_beyond_those_A": 3.32, "Voronoi_volume_A3": 15.6, "from_the_nearest_Mo_site_A": 0.12, "Bader_charge_e": -0.82}, "emptiest_Mo_site_before_it_was_emptied": {"height_A": 0.39, "neighbours_A": {"Mo": [2.51, 2.57, 2.65, 2.66, 2.74, 2.78, 2.9, 2.93, 3.02, 3.02, 3.22, 3.24]}, "next_atom_beyond_those_A": 4.04, "Voronoi_volume_A3": 15.8}, "nearest_atom_to_that_site_now_A": 1.53, "Re_to_that_A": 4.54, "host_atoms_well_off_their_sites": 1, "over_the_lowest_form_eV": {"r²SCAN": 0.04}}, {"form": "D", "Re": {"height_A": 1.95, "neighbours_A": {"Mo": [2.56, 2.6, 2.62, 2.65, 2.67, 2.68, 2.76, 2.97, 3.04, 3.09, 3.14, 3.33]}, "next_atom_beyond_those_A": 4.04, "Voronoi_volume_A3": 15.8, "from_the_nearest_Mo_site_A": 0.04, "Bader_charge_e": -0.76}, "emptiest_Mo_site_before_it_was_emptied": {"height_A": 0.39, "neighbours_A": {"Mo": [2.51, 2.57, 2.65, 2.66, 2.74, 2.78, 2.9, 2.93, 3.02, 3.02, 3.22, 3.24]}, "next_atom_beyond_those_A": 4.04, "Voronoi_volume_A3": 15.8}, "nearest_atom_to_that_site_now_A": 1.59, "Re_to_that_A": 2.75, "host_atoms_well_off_their_sites": 1, "over_the_lowest_form_eV": {"r²SCAN": 0.15}}, {"form": "E", "Re": {"height_A": 0.43, "neighbours_A": {"Mo": [2.51, 2.55, 2.59, 2.64, 2.76, 2.77, 2.77, 2.87, 2.95, 2.95, 3.23, 3.27]}, "next_atom_beyond_those_A": 4.1, "Voronoi_volume_A3": 15.2, "from_the_nearest_Mo_site_A": 0.06, "Bader_charge_e": -0.78}, "emptiest_Mo_site_before_it_was_emptied": {"height_A": 0.39, "neighbours_A": {"Mo": [2.52, 2.56, 2.65, 2.67, 2.74, 2.78, 2.9, 2.93, 3.02, 3.02, 3.23, 3.24]}, "next_atom_beyond_those_A": 4.04, "Voronoi_volume_A3": 15.8}, "nearest_atom_to_that_site_now_A": 2.15, "Re_to_that_A": 4.46, "over_the_lowest_form_eV": {"r²SCAN": 0.22}}, {"form": "F", "Re": {"height_A": 0.38, "neighbours_A": {"Mo": [2.52, 2.52, 2.56, 2.68, 2.72, 2.91, 2.92, 3.0, 3.04, 3.2, 3.25]}, "next_atom_beyond_those_A": 3.95, "Voronoi_volume_A3": 16.7, "from_the_nearest_Mo_site_A": 0.06, "Bader_charge_e": -0.79}, "emptiest_Mo_site_before_it_was_emptied": {"height_A": 0.39, "neighbours_A": {"Mo": [2.52, 2.56, 2.65, 2.67, 2.74, 2.78, 2.9, 2.93, 3.02, 3.02, 3.23, 3.24]}, "next_atom_beyond_those_A": 4.04, "Voronoi_volume_A3": 15.8}, "nearest_atom_to_that_site_now_A": 2.18, "Re_to_that_A": 2.69, "over_the_lowest_form_eV": {"r²SCAN": 0.44}}], "lowest_form_over_the_lowest_state_of_Re_here_eV": {"r²SCAN": 1.4, "PBEsol": 1.51, "RPBE": 1.38}, "main_hops": [{"hop": 1, "between_forms": ["D", "A"], "atoms_that_move_A": [["Re", 1.59], ["Mo", 1.39], ["Mo", 1.2]], "Re_at_the_top": {"height_A": 1.49, "neighbours_A": {"Mo": [2.47, 2.48, 2.6, 2.76, 2.94, 2.98, 3.02, 3.08]}, "next_atom_beyond_those_A": 3.17, "Voronoi_volume_A3": 17.2, "Bader_charge_e": -0.7}, "top_over_its_two_ends_eV": {"r²SCAN": [0.79, 0.93]}, "top_over_the_lowest_form_eV": {"r²SCAN": 0.93}}, {"hop": 2, "between_forms": ["one that isn't listed", "one that isn't listed"], "atoms_that_move_A": [["Mo", 2.25], ["Mo", 1.53]], "Mo_at_the_top": {"height_A": 0.03, "neighbours_A": {"Mo": [2.42, 2.43, 2.6, 2.64]}, "next_atom_beyond_those_A": 2.96, "Voronoi_volume_A3": 18.2, "Bader_charge_e": -0.05}, "top_over_the_lowest_form_eV": {"r²SCAN": 1.15}}, {"hop": 3, "between_forms": ["C", "one that isn't listed"], "atoms_that_move_A": [["Mo", 2.29], ["Mo", 1.52]], "Mo_at_the_top": {"height_A": 0.01, "neighbours_A": {"Mo": [2.42, 2.44, 2.6, 2.62]}, "next_atom_beyond_those_A": 2.94, "Voronoi_volume_A3": 18.2, "Bader_charge_e": -0.01}, "top_over_the_lowest_form_eV": {"r²SCAN": 1.19}}, {"hop": 4, "between_forms": ["one that isn't listed", "one that isn't listed"], "atoms_that_move_A": [["Mo", 2.22]], "Mo_at_the_top": {"height_A": 0.03, "neighbours_A": {"Mo": [2.42, 2.43, 2.61, 2.63]}, "next_atom_beyond_those_A": 2.93, "Voronoi_volume_A3": 18.2, "Bader_charge_e": -0.02}, "top_over_the_lowest_form_eV": {"r²SCAN": 1.2}}, {"hop": 5, "between_forms": ["F", "E"], "atoms_that_move_A": [["Mo", 2.32]], "Mo_at_the_top": {"height_A": 0.0, "neighbours_A": {"Mo": [2.42, 2.44, 2.6, 2.62]}, "next_atom_beyond_those_A": 2.95, "Voronoi_volume_A3": 18.2, "Bader_charge_e": -0.01}, "top_over_its_two_ends_eV": {"r²SCAN": [0.79, 1.01]}, "top_over_the_lowest_form_eV": {"r²SCAN": 1.23}}], "lowest_route_along_[310]": {"hops_in_a_repeat": 27, "repeat_A": {"[310]": 4.98, "[-130]": 4.98}, "highest_hop": 5, "migration_barrier_eV": {"r²SCAN": 1.23, "PBEsol": 1.26, "RPBE": 1.17}}, "lowest_route_along_[-130]": {"hops_in_a_repeat": 27, "repeat_A": {"[310]": 4.98, "[-130]": 4.98}, "highest_hop": 5, "migration_barrier_eV": {"r²SCAN": 1.23, "PBEsol": 1.26, "RPBE": 1.17}}}, {"defect": "Re as an interstitial, or on a site beside an interstitial Mo atom", "searched": {"PET-OMAD": {"starts": 262, "forms": 119, "paths": 993}, "r²SCAN": {"forms": 23, "paths": 13, "further_tops_looked_at": 16}}, "forms": [{"form": "A", "Re": {"height_A": 2.24, "neighbours_A": {"Mo": [2.41, 2.45, 2.49, 2.72, 2.74, 2.8, 2.81, 2.82, 2.85, 2.87, 3.09]}, "next_atom_beyond_those_A": 3.9, "Voronoi_volume_A3": 14.3, "from_the_nearest_Mo_site_A": 0.6, "Bader_charge_e": -0.88}, "Mo_atom_farthest_off_a_site": {"height_A": 0.91, "neighbours_A": {"Mo": [2.38, 2.47, 2.62, 2.7, 2.81, 2.81, 2.93, 2.95], "Re": [2.41]}, "next_atom_beyond_those_A": 3.18, "Voronoi_volume_A3": 14.7, "from_the_nearest_Mo_site_A": 1.64}, "Re_to_that_A": 2.41, "host_atoms_well_off_their_sites": 2, "over_the_lowest_form_eV": {"r²SCAN": 0.0}}, {"form": "B", "Re": {"height_A": 2.24, "neighbours_A": {"Mo": [2.41, 2.45, 2.49, 2.72, 2.73, 2.8, 2.81, 2.82, 2.84, 2.87, 3.09]}, "next_atom_beyond_those_A": 3.9, "Voronoi_volume_A3": 14.3, "from_the_nearest_Mo_site_A": 0.61, "Bader_charge_e": -0.87}, "Mo_atom_farthest_off_a_site": {"height_A": 0.91, "neighbours_A": {"Mo": [2.38, 2.47, 2.62, 2.69, 2.81, 2.81, 2.92, 2.95], "Re": [2.41]}, "next_atom_beyond_those_A": 3.18, "Voronoi_volume_A3": 14.7, "from_the_nearest_Mo_site_A": 1.65}, "Re_to_that_A": 2.41, "host_atoms_well_off_their_sites": 2, "over_the_lowest_form_eV": {"r²SCAN": 0.03}}, {"form": "C", "Re": {"height_A": 0.54, "neighbours_A": {"Mo": [2.49, 2.55, 2.59, 2.63, 2.65, 2.75, 2.78, 2.98, 3.08, 3.1, 3.11]}, "next_atom_beyond_those_A": 3.22, "Voronoi_volume_A3": 15.1, "from_the_nearest_Mo_site_A": 0.82, "Bader_charge_e": -0.77}, "Mo_atom_farthest_off_a_site": {"height_A": 0.93, "neighbours_A": {"Mo": [2.38, 2.4, 2.63, 2.67, 2.8, 2.81, 2.94], "Re": [2.49]}, "next_atom_beyond_those_A": 2.99, "Voronoi_volume_A3": 14.7, "from_the_nearest_Mo_site_A": 1.68}, "Re_to_that_A": 2.49, "host_atoms_well_off_their_sites": 1, "over_the_lowest_form_eV": {"r²SCAN": 0.25}}, {"form": "D", "Re": {"height_A": 0.81, "neighbours_A": {"Mo": [2.44, 2.45, 2.54, 2.58, 2.69, 2.7, 2.75, 2.76, 2.77, 2.81]}, "next_atom_beyond_those_A": 3.88, "Voronoi_volume_A3": 13.7, "from_the_nearest_Mo_site_A": 0.71, "Bader_charge_e": -0.97}, "Mo_atom_farthest_off_a_site": {"height_A": 0.66, "neighbours_A": {"Mo": [2.43, 2.58, 2.59, 2.61, 2.63], "Re": [2.44]}, "next_atom_beyond_those_A": 2.91, "Voronoi_volume_A3": 14.8, "from_the_nearest_Mo_site_A": 1.72}, "Re_to_that_A": 2.44, "host_atoms_well_off_their_sites": 1, "over_the_lowest_form_eV": {"r²SCAN": 0.33}}], "lowest_form_over_the_lowest_state_of_Re_here_eV": {"r²SCAN": 1.98, "PBEsol": 1.97, "RPBE": 1.82}, "main_hops": [{"hop": 1, "between_forms": ["one that isn't listed", "one that isn't listed"], "atoms_that_move_A": [["Mo", 2.15], ["Re", 1.9], ["Mo", 1.15]], "Re_at_the_top": {"height_A": 0.48, "neighbours_A": {"Mo": [2.44, 2.5, 2.6, 2.63, 2.68, 2.71, 2.79, 2.89, 3.06]}, "next_atom_beyond_those_A": 3.17, "Voronoi_volume_A3": 15.4, "Bader_charge_e": -0.76}, "top_over_the_lowest_form_eV": {"r²SCAN": 1.29}}, {"hop": 2, "between_forms": ["one that isn't listed", "one that isn't listed"], "atoms_that_move_A": [["Mo", 2.13], ["Re", 1.9], ["Mo", 1.12]], "Re_at_the_top": {"height_A": 0.48, "neighbours_A": {"Mo": [2.44, 2.5, 2.61, 2.63, 2.67, 2.72, 2.79, 2.89, 3.06]}, "next_atom_beyond_those_A": 3.17, "Voronoi_volume_A3": 15.5, "Bader_charge_e": -0.76}, "top_over_the_lowest_form_eV": {"r²SCAN": 1.29}}, {"hop": 3, "between_forms": ["C", "D"], "atoms_that_move_A": [["Re", 2.6], ["Mo", 1.98], ["Mo", 1.72]], "Re_at_the_top": {"height_A": 0.05, "neighbours_A": {"Mo": [2.4, 2.44, 2.49, 2.57, 2.58, 2.8, 2.97, 3.01]}, "next_atom_beyond_those_A": 3.21, "Voronoi_volume_A3": 15.3, "Bader_charge_e": -0.77}, "top_over_its_two_ends_eV": {"r²SCAN": [1.1, 1.01]}, "top_over_the_lowest_form_eV": {"r²SCAN": 1.34}}, {"hop": 4, "between_forms": ["one that isn't listed", "one that isn't listed"], "atoms_that_move_A": [["Re", 2.45], ["Mo", 1.74], ["Mo", 1.44]], "Re_at_the_top": {"height_A": 0.08, "neighbours_A": {"Mo": [2.4, 2.44, 2.48, 2.58, 2.6, 2.77, 2.98, 2.99]}, "next_atom_beyond_those_A": 3.19, "Voronoi_volume_A3": 15.2, "Bader_charge_e": -0.78}, "top_over_the_lowest_form_eV": {"r²SCAN": 1.35}}], "lowest_route_along_[310]": {"hops_in_a_repeat": 16, "repeat_A": {"[310]": 4.98, "[-130]": 4.98}, "highest_hop": 4, "migration_barrier_eV": {"r²SCAN": 1.35, "PBEsol": 1.5, "RPBE": 1.35}}, "lowest_route_along_[-130]": {"hops_in_a_repeat": 16, "repeat_A": {"[310]": 4.98, "[-130]": 4.98}, "highest_hop": 4, "migration_barrier_eV": {"r²SCAN": 1.35, "PBEsol": 1.5, "RPBE": 1.35}}}], "result": {"in the perfect crystal": {"carried_in_r²SCAN_by": "Re in place of Mo, with one Mo vacancy", "activation_energy_eV": {"r²SCAN": 4.57, "PBEsol": 4.31, "RPBE": 4.05}}, "along [310]": {"carried_in_r²SCAN_by": "Re in place of Mo, with one Mo vacancy", "activation_energy_eV": {"r²SCAN": 2.63, "PBEsol": 2.77, "RPBE": 2.55}}, "along [-130]": {"carried_in_r²SCAN_by": "Re in place of Mo, with one Mo vacancy", "activation_energy_eV": {"r²SCAN": 2.63, "PBEsol": 2.77, "RPBE": 2.55}}, "segregation_energy_eV_negative_if_bound": {"r²SCAN": -0.41, "PBEsol": -0.44, "RPBE": -0.42}, "easiest_top_over_the_lowest_state_in_the_perfect_crystal_eV": {"r²SCAN": 2.22, "PBEsol": 2.33, "RPBE": 2.13}, "easiest_direction_less_the_perfect_crystal_eV": {"r²SCAN": -1.95, "PBEsol": -1.54, "RPBE": -1.5}, "agreement": "The methods agree on the sign. In r²SCAN, PBEsol and RPBE the activation energy is lower along the boundary. They span 0.45 eV, or 23% of the largest.", "with_the_segregation_energy_counted": {"about": "That difference plus the segregation energy is the change in the activation energy of the flux of Re, while it's dilute and in equilibrium with the perfect crystal. A strongly bound one soon fills its sites, and then gains less.", "easiest_direction_less_the_perfect_crystal_eV": {"r²SCAN": -2.36, "PBEsol": -1.98, "RPBE": -1.92}, "agreement": "The methods agree on the sign. In r²SCAN, PBEsol and RPBE that flux has a lower activation energy along the boundary. They span 0.44 eV, or 19% of the largest."}, "log10_rates": {"about": "The common logarithm of (kT/h) exp(−E/kT), per second, with that activation energy as E. The prefactor is assumed, and entropies and correlation are left out, so it may be off by a few powers of ten.", "at_100_C": {"easiest direction": {"r²SCAN": -22.6, "PBEsol": -24.5, "RPBE": -21.5, "spread": 3.0}, "perfect crystal": {"r²SCAN": -48.8, "PBEsol": -45.3, "RPBE": -41.8, "spread": 7.0}}, "at_400_C": {"easiest direction": {"r²SCAN": -6.5, "PBEsol": -7.6, "RPBE": -5.9, "spread": 1.7}, "perfect crystal": {"r²SCAN": -21.1, "PBEsol": -19.1, "RPBE": -17.2, "spread": 3.9}}}}, "structures": {"of": "Re in place of Mo, with one Mo vacancy, at the boundary, relaxed in r²SCAN", "cell_A": [[9.9636, 0.0, 0.0], [0.0, 9.9636, 0.0], [-1.9842, 1.9842, 26.1971]], "boundary_at_z_A": 13.1, "symbols": "Mo Mo Mo Mo Mo Mo Mo Mo Mo Mo Mo Mo Mo Mo Mo Mo Mo Mo Mo Mo Mo Mo Mo Mo Mo Mo Mo Mo Mo Mo Mo Mo Mo Mo Mo Mo Mo Mo Mo Mo Mo Mo Mo Mo Mo Mo Mo Mo Mo Mo Mo Mo Mo Mo Mo Mo Mo Mo Mo Mo Mo Mo Mo Mo Mo Mo Mo Mo Mo Mo Mo Mo Mo Mo Mo Mo Mo Mo Mo Mo Mo Mo Mo Mo Mo Mo Mo Mo Mo Mo Mo Mo Mo Mo Mo Mo Mo Mo Mo Mo Mo Mo Mo Mo Mo Mo Mo Mo Mo Mo Mo Mo Mo Mo Mo Mo Mo Mo Mo Mo Mo Mo Mo Mo Mo Mo Mo Mo Mo Mo Mo Mo Mo Mo Mo Mo Mo Mo Mo Mo Mo Mo Mo Mo Mo Mo Mo Mo Mo Mo Mo Mo Mo Mo Mo Mo Mo Mo Mo Mo Mo Mo Re", "lowest_form_A": [[8.54, 0.08, 0.0], [5.4, 1.92, 0.0], [1.43, -0.25, 0.39], [2.55, 2.24, 0.39], [3.64, 0.35, 1.73], [5.33, -3.34, 1.73], [6.58, -0.43, 1.92], [7.37, 2.43, 1.92], [4.48, 3.49, 1.95], [4.99, 2.98, 24.25], [3.92, 5.87, 24.27], [6.05, 0.1, 24.27], [3.14, -1.15, 24.47], [1.84, 2.14, 24.47], [3.74, 1.05, 25.81], [1.25, -0.07, 25.81], [13.52, 5.06, 0.0], [10.38, 6.9, 0.0], [6.41, 4.73, 0.39], [7.53, 7.23, 0.39], [8.62, 5.33, 1.73], [10.31, 1.65, 1.73], [11.56, 4.55, 1.92], [12.35, 7.41, 1.92], [9.46, 8.47, 1.95], [9.97, 7.96, 24.25], [8.91, 10.85, 24.27], [11.03, 5.08, 24.27], [8.13, 3.83, 24.47], [6.83, 7.12, 24.47], [8.72, 6.03, 25.81], [6.23, 4.91, 25.81], [1.5, -0.46, 3.41], [2.48, 2.46, 3.4], [4.48, -1.49, 3.42], [5.46, 1.5, 3.42], [8.49, 0.5, 3.42], [5.47, -3.48, 4.97], [3.49, 0.49, 4.96], [7.46, 2.5, 5.0], [6.48, -0.5, 5.0], [4.48, 3.49, 5.01], [1.49, -0.49, 6.58], [4.48, -1.5, 6.56], [2.49, 2.49, 6.54], [5.48, 1.5, 6.56], [8.47, 0.5, 6.55], [0.5, 1.5, 8.13], [3.48, 0.48, 8.11], [2.49, -2.47, 8.15], [6.47, -0.5, 8.14], [4.49, 3.5, 8.14], [1.4, -0.41, 9.81], [4.53, -1.52, 9.73], [5.48, 1.5, 9.68], [2.54, 2.55, 9.61], [8.43, 0.45, 9.62], [2.58, -2.37, 11.21], [3.48, 0.4, 11.13], [4.46, 3.32, 11.38], [6.51, -0.33, 11.38], [1.64, 2.1, 12.0], [3.09, 4.11, 13.38], [1.32, -0.3, 13.14], [4.57, -1.64, 13.0], [6.88, 1.81, 13.41], [4.08, 1.16, 13.42], [5.98, -0.05, 14.92], [4.99, 3.03, 14.91], [1.96, 2.0, 14.83], [-0.96, 0.97, 14.81], [3.0, -0.98, 15.0], [6.98, 1.96, 16.49], [3.99, 1.02, 16.5], [3.0, 3.99, 16.47], [4.98, -2.0, 16.44], [1.0, -0.01, 16.42], [4.98, 2.99, 18.04], [5.98, -0.01, 18.05], [-0.99, 0.98, 18.02], [1.99, 1.99, 18.02], [2.99, -1.0, 18.07], [6.98, 1.98, 19.63], [2.99, 3.98, 19.63], [3.98, 0.99, 19.64], [4.99, -2.0, 19.62], [1.0, -0.01, 19.62], [4.99, 2.98, 21.18], [5.98, -0.0, 21.19], [3.99, 5.97, 21.19], [1.99, 1.99, 21.23], [3.0, -1.01, 21.24], [6.98, 2.0, 22.77], [3.0, 3.96, 22.77], [0.0, 2.98, 22.77], [3.95, 0.98, 22.79], [1.04, -0.0, 22.79], [6.48, 4.53, 3.4], [7.47, 7.44, 3.41], [9.46, 3.49, 3.43], [10.44, 6.48, 3.42], [13.47, 5.48, 3.43], [10.46, 1.5, 4.97], [8.47, 5.47, 4.97], [12.45, 7.48, 5.01], [11.46, 4.49, 5.01], [9.46, 8.46, 5.02], [6.47, 4.5, 6.56], [9.47, 3.49, 6.59], [7.47, 7.47, 6.58], [10.46, 6.48, 6.57], [13.45, 5.48, 6.59], [5.48, 6.48, 8.17], [8.46, 5.47, 8.14], [7.47, 2.51, 8.12], [11.45, 4.51, 8.17], [9.47, 8.45, 8.18], [6.43, 4.51, 9.72], [9.55, 3.41, 9.8], [10.46, 6.48, 9.68], [7.46, 7.49, 9.78], [13.46, 5.47, 9.78], [5.48, 6.48, 11.42], [7.48, 2.6, 11.13], [8.37, 5.37, 11.21], [9.49, 8.16, 11.44], [11.42, 4.8, 11.45], [7.85, 8.82, 13.38], [6.4, 4.62, 12.99], [9.6, 3.28, 13.14], [11.89, 6.85, 13.43], [9.03, 6.1, 13.43], [10.96, 4.95, 14.91], [9.96, 7.98, 14.91], [6.9, 6.92, 14.86], [4.06, 6.02, 14.86], [7.96, 3.95, 14.99], [11.96, 6.95, 16.49], [8.97, 5.98, 16.49], [7.96, 8.95, 16.47], [9.96, 2.98, 16.42], [5.99, 4.97, 16.44], [9.96, 7.97, 18.05], [10.96, 4.97, 18.05], [3.99, 5.97, 18.03], [6.98, 6.96, 18.04], [7.98, 3.97, 18.07], [11.96, 6.97, 19.63], [7.98, 8.96, 19.62], [8.97, 5.97, 19.64], [9.96, 2.98, 19.61], [5.98, 4.97, 19.63], [9.97, 7.96, 21.19], [10.96, 4.98, 21.19], [8.97, 10.95, 21.19], [6.97, 6.97, 21.23], [7.98, 3.98, 21.24], [11.96, 6.99, 22.77], [7.98, 8.94, 22.77], [4.99, 7.96, 22.78], [8.93, 5.97, 22.79], [6.02, 4.98, 22.79], [-0.71, 0.86, 12.02]], "top_of_the_easiest_route_A": [[8.54, 0.08, 0.0], [5.4, 1.92, 0.0], [1.43, -0.25, 0.39], [2.55, 2.24, 0.39], [3.64, 0.35, 1.73], [5.33, -3.34, 1.73], [6.58, -0.43, 1.92], [7.37, 2.43, 1.92], [4.48, 3.49, 1.95], [4.99, 2.98, 24.25], [3.92, 5.87, 24.27], [6.05, 0.1, 24.27], [3.14, -1.15, 24.47], [1.84, 2.14, 24.47], [3.74, 1.05, 25.81], [1.25, -0.07, 25.81], [13.52, 5.06, 0.0], [10.38, 6.9, 0.0], [6.41, 4.73, 0.39], [7.53, 7.23, 0.39], [8.62, 5.33, 1.73], [10.31, 1.65, 1.73], [11.56, 4.55, 1.92], [12.35, 7.41, 1.92], [9.46, 8.47, 1.95], [9.97, 7.96, 24.25], [8.91, 10.85, 24.27], [11.03, 5.08, 24.27], [8.13, 3.83, 24.47], [6.83, 7.12, 24.47], [8.72, 6.03, 25.81], [6.23, 4.91, 25.81], [1.51, -0.48, 3.41], [2.5, 2.44, 3.41], [4.49, -1.51, 3.42], [5.47, 1.48, 3.42], [8.5, 0.48, 3.43], [5.5, -3.51, 4.95], [3.51, 0.46, 4.96], [7.5, 2.46, 5.0], [6.51, -0.53, 5.0], [4.5, 3.45, 5.01], [1.53, -0.54, 6.57], [4.52, -1.54, 6.56], [2.53, 2.44, 6.59], [5.52, 1.45, 6.55], [8.52, 0.45, 6.57], [0.56, 1.44, 8.17], [3.53, 0.44, 8.14], [2.53, -2.55, 8.14], [6.53, -0.54, 8.14], [4.53, 3.42, 8.16], [1.55, -0.55, 9.74], [4.55, -1.58, 9.68], [5.57, 1.43, 9.68], [2.58, 2.42, 9.82], [8.56, 0.42, 9.72], [0.62, 1.45, 11.35], [2.62, -2.58, 11.19], [3.6, 0.3, 11.26], [4.68, 3.31, 11.34], [6.42, -0.44, 11.28], [1.51, -0.4, 12.91], [4.5, -1.93, 13.12], [6.54, 2.04, 13.39], [3.37, 1.87, 13.1], [5.9, -0.01, 14.74], [4.79, 3.22, 14.82], [1.74, 2.11, 14.88], [-1.04, 1.16, 14.97], [2.97, -0.88, 14.97], [6.85, 2.03, 16.46], [3.93, 1.1, 16.4], [2.94, 4.06, 16.53], [4.92, -1.89, 16.47], [0.95, 0.06, 16.45], [4.92, 3.04, 18.03], [5.92, 0.05, 18.01], [-1.05, 1.03, 18.05], [1.94, 2.03, 18.05], [2.94, -0.94, 18.05], [6.93, 2.02, 19.62], [2.95, 4.02, 19.64], [3.94, 1.03, 19.61], [4.94, -1.95, 19.63], [0.96, 0.03, 19.62], [4.96, 3.01, 21.19], [5.95, 0.03, 21.19], [3.96, 6.0, 21.2], [1.96, 2.02, 21.23], [2.98, -0.98, 21.23], [6.96, 2.02, 22.77], [2.98, 3.97, 22.78], [-0.01, 3.0, 22.78], [3.94, 1.0, 22.78], [1.02, 0.01, 22.79], [6.49, 4.5, 3.4], [7.48, 7.42, 3.4], [9.48, 3.47, 3.42], [10.45, 6.46, 3.43], [13.48, 5.46, 3.43], [10.48, 1.48, 4.97], [8.5, 5.44, 4.96], [12.47, 7.44, 5.0], [11.49, 4.45, 5.01], [9.49, 8.44, 5.01], [6.51, 4.45, 6.55], [9.51, 3.44, 6.57], [7.51, 7.43, 6.55], [10.5, 6.43, 6.59], [13.48, 5.43, 6.57], [5.52, 6.42, 8.11], [8.52, 5.42, 8.13], [7.54, 2.44, 8.12], [11.51, 4.42, 8.2], [9.52, 8.41, 8.17], [6.52, 4.44, 9.69], [9.56, 3.41, 9.74], [10.53, 6.39, 9.75], [7.53, 7.45, 9.69], [13.49, 5.35, 9.72], [5.49, 6.41, 11.19], [7.62, 2.49, 11.17], [8.42, 5.39, 11.19], [9.62, 8.28, 11.38], [11.47, 4.4, 11.5], [7.4, 7.71, 12.72], [8.51, 10.22, 12.72], [6.45, 4.88, 13.09], [9.38, 3.2, 13.02], [11.7, 6.95, 13.49], [9.21, 5.96, 13.52], [11.04, 4.86, 14.91], [9.79, 8.19, 14.8], [6.87, 6.93, 15.02], [4.0, 6.13, 15.02], [7.89, 4.0, 15.04], [11.88, 7.04, 16.48], [8.96, 6.04, 16.5], [7.9, 9.04, 16.44], [9.89, 3.05, 16.51], [5.93, 5.03, 16.52], [9.91, 8.02, 18.02], [10.92, 5.03, 18.06], [3.95, 6.04, 18.08], [6.93, 7.03, 18.07], [7.92, 4.02, 18.09], [11.92, 7.02, 19.62], [7.94, 9.0, 19.61], [8.93, 6.02, 19.64], [9.93, 3.02, 19.64], [5.95, 5.02, 19.65], [9.94, 8.0, 21.18], [10.93, 5.01, 21.2], [8.94, 10.98, 21.19], [6.94, 7.0, 21.24], [7.96, 4.0, 21.25], [11.94, 7.0, 22.77], [7.96, 8.96, 22.77], [4.97, 7.98, 22.78], [8.92, 5.98, 22.79], [6.0, 5.0, 22.8], [3.6, 5.13, 12.75]]}, "run_times": ["search for forms and paths on the learned potential PET-OMAD, 22 runs (163 to 165 atoms): 2 to 286 s each on 8 vCPUs (AMD EPYC, Intel Xeon).", "search for forms and paths on the learned potential PET-OMAD, 2 runs (163 to 165 atoms): 2,320 to 5,163 s each on 16 vCPUs (AMD EPYC).", "force constants on the learned potential PET-OMAD, from which DFT's optimiser starts, 30 runs (163 to 165 atoms): 31 to 229 s each on 8 vCPUs (AMD EPYC, Intel Xeon).", "r²SCAN relaxations of forms, paths and saddles in the DFT code, 34 runs (163 to 165 atoms): 12 to 267 s each on one H100.", "r²SCAN single point, with a search for lower electronic states, in the DFT code, 25 runs (127 to 165 atoms): 36 to 55 s each on one H100.", "PBEsol stresses of the perfect crystal, for its lattice, in the DFT code (1 atoms): 5 s on 16 vCPUs (AMD EPYC).", "PBEsol single point, with a search for lower electronic states, in the DFT code, 13 runs (127 to 165 atoms): 22 to 39 s each on one H100.", "RPBE stresses of the perfect crystal, for its lattice, in the DFT code (1 atoms): 4 s on 16 vCPUs (AMD EPYC).", "RPBE single point, with a search for lower electronic states, in the DFT code, 14 runs (127 to 165 atoms): 18 to 29 s each on one H100.", "r²SCAN single point, with a search for lower electronic states, in the DFT code (164 atoms): 46 s on one H200.", "PBEsol single point, with a search for lower electronic states, in the DFT code (164 atoms): 25 s on one H200.", "search for forms and paths on the learned potential PET-MAD, 6 runs (127 to 129 atoms): 4 to 3,025 s each on 8 vCPUs (AMD EPYC, Intel Xeon).", "r²SCAN relaxations of forms, paths and saddles in the DFT code, 4 runs (127 to 128 atoms): 385 to 921 s each on 8 vCPUs (AMD EPYC 9755).", "r²SCAN single point, with a search for lower electronic states, in the DFT code (128 atoms): 265 s on 16 vCPUs (AMD EPYC).", "PBEsol single point, with a search for lower electronic states, in the DFT code (128 atoms): 200 s on 16 vCPUs (AMD EPYC).", "RPBE single point, with a search for lower electronic states, in the DFT code (128 atoms): 136 s on 16 vCPUs (AMD EPYC)."]}